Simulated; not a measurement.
{"formula": "Au4Sn2Sb", "space_group": "P2_1/m", "property": "Mössbauer parameters", "of": {"nucleus": "197Au"}, "method": {"name": "r²SCAN", "program": "dft", "known_error": "Those of linear gold(I) were 11 to 38% too small, and those of square-planar gold(III) up to 1.9 mm/s off, most of all where the measured one is near zero."}, "notes": ["Spin–orbit coupling is left out, which can move the gradients at and beside Au, Sn and Sb. In our tests it moved some heavy elements' by next to nothing, and Bi's in Bi₂Se₃ by over half.", "Where the asymmetry is near 1, the signs and Vzz's axis say little.", "The line was fitted to shifts from −1.47 to +2.45 mm/s, so one outside that range may be further off."], "structure": {"cell": {"a": 6.459, "b": 5.681, "c": 8.69, "beta": 105.89}, "sites": [["Au", "2e", 0.0249, 0.25, 0.3488], ["Au", "2e", 0.7693, 0.25, 0.9378], ["Au", "4f", 0.3612, 0.5032, 0.808], ["Sn", "2e", 0.218, 0.25, 0.0818], ["Sn", "2e", 0.9487, 0.25, 0.6738], ["Sb", "2e", 0.4349, 0.25, 0.5464]], "relaxed_in": "r²SCAN", "starting_structure": "a calculated one from the Alexandria database"}, "values": {"sites": {"Au1": {"isomer_shift_mm_per_s": null, "quadrupole_splitting_mm_per_s": 1.97, "Vzz_1e21_V_per_m2": 16.1, "asymmetry": 0.99}, "Au2": {"isomer_shift_mm_per_s": null, "quadrupole_splitting_mm_per_s": 0.96, "Vzz_1e21_V_per_m2": 8.41, "asymmetry": 0.67, "Vzz_axis": "at 47° to its shortest bond (to Sn)"}, "Au3": {"isomer_shift_mm_per_s": null, "quadrupole_splitting_mm_per_s": -1.7, "Vzz_1e21_V_per_m2": -15.6, "asymmetry": 0.38, "Vzz_axis": "at 21° to its shortest bond (to Au)"}}}, "ground_state": {"method": "r²SCAN", "program": "dft", "energy_above_hull_meV_per_atom": 68, "magnetic_order": "none"}, "notes_on_the_results": {"notes": ["The parameters are for atoms at rest. Velocities are for the γ ray of 77.3 keV. The splitting has the sign of eQVzz, for the ground level's tabulated quadrupole moment Q of +547 mb (Stone, IAEA, INDC(NDS)-0833, 2021). A site's number counts its element's sites in the structure's order.", "At Au1 the isomer shift comes out as +2.99 mm/s.", "At Au1 the asymmetry is so near 1 that the quadrupole splitting and Vzz have no sign.", "At Au2 the isomer shift comes out as +2.80 mm/s.", "At Au3 the isomer shift comes out as +1.48 mm/s.", "By Löwdin's projections in the DFT code, Au1's d orbitals hold 9.64 electrons, and dxy + dx²−y² − (dxz + dyz)/2 − dz² is −0.02, with z along the axis of Vzz; Au2's d orbitals hold 9.66 electrons, and dxy + dx²−y² − (dxz + dyz)/2 − dz² is −0.03, with z along the axis of Vzz; Au3's d orbitals hold 9.69 electrons, and dxy + dx²−y² − (dxz + dyz)/2 − dz² is 0.00, with z along the axis of Vzz. These counts move charge from anions to cations, so they compare only between sites with like neighbours, and to about 0.03 electron. A positive imbalance makes Vzz more positive, but uneven p orbitals, which aren't counted, often outweigh it.", "The isomer shift is against a source in Pt, from the density at the nucleus by a straight line that is fitted to the measured shifts of 12 sites. It misses those by nearly a fifth of their range, so the shift isn't given as a value."]}, "run_times": {"this_property": ["r²SCAN single point with electric field gradients (14 atoms, 616 k-points): 50 s on 16 vCPUs (Intel Xeon).", "r²SCAN single point with electric field gradients on a coarser k-mesh as a check (14 atoms, 288 k-points): 2.6 min on 4 vCPUs (Intel Xeon).", "r²SCAN single point (14 atoms, 288 k-points): 53 s on 16 vCPUs (Intel Xeon).", "Together these used 38 vCPU-minutes."]}}